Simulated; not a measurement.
{"formula": "SrBiO3", "space_group": "P2_1/c", "property": "point defect", "of": {"defect": "F on O's site", "site": ["O", "4e", 0.3419, 0.0417, 0.2376]}, "method": {"name": "HSE06 supercell at one k-point, with the atoms held where r²SCAN left them after a search in PBEsol, and corrected for its size", "program": "VASP 6.6.1, with our DFT code for the band gap and the permittivities, and pydefect 0.10.1 for the correction", "known_error": "Twenty donors' levels were 0.13 eV from measured ones on average, but the eight deeper than 0.1 eV were 0.3 off and the worst 1.2."}, "notes": ["Only the nearest neighbours are listed, so longer bonds may be left out.", "The remaining notes are on the crystal's structure and ground state.", "With spin–orbit coupling a gap in r²SCAN is usually too narrow, so it needn't be nearer the real one than the gap without."], "caution": "Some of these results are doubtful; see the notes after them.", "values": {"host_band_gap_eV": 1.19, "stable_charges": null, "transition_levels": [{"charges": "+1/-1", "above_valence_band_eV": null, "below_conduction_band_eV": null}]}, "structure": {"cell": {"a": 5.947, "b": 6.128, "c": 10.363, "beta": 124.94}, "sites": [["Sr", "4e", 0.2366, 0.0502, 0.7507], ["Bi", "2a", 0, 0, 0], ["Bi", "2d", 0.5, 0, 0.5], ["O", "4e", 0.1298, 0.2154, 0.4413], ["O", "4e", 0.2345, 0.6932, 0.4476], ["O", "4e", 0.3419, 0.0417, 0.2376]], "relaxed_in": "r²SCAN", "starting_structure": "a measured one from the Crystallography Open Database"}, "ground_state": {"method": "r²SCAN", "program": "our DFT code", "energy_above_hull_meV_per_atom": 0, "magnetic_order": "none"}, "notes_on_the_results": {"notes": ["Charges from +1 to −1 were calculated, in a supercell of 80 atoms whose images lie 11.9 Å apart. There, at one mean-value k-point, away from Γ, VASP relaxed eleven defect structures with PBEsol, and then, with r²SCAN, the best at each charge that the defect held. A relaxation stops, often at its first step in the second functional, once it is predicted to gain under 4 meV more in the first or 8 meV in the second, and that gain is counted. One that runs out of steps may have up to 50 meV left. The size correction (after Kumagai and Oba) uses a static permittivity of 26 to 37 by axis. Of three sites it is on the one that is lowest at a charge of +1, by 0.05 and 0.15 eV in PBEsol. Its other charges were started only there, and on another site its levels may differ.", "VASP then ran HSE06 on two of the defect's structures and on the perfect cell, with the atoms held. Those are the states that were stable in r²SCAN or might become so, and the hybrid hasn't tested any other charge. The valence-band top is the perfect cell's highest level, moved by r²SCAN's step from its k-point to the true top, and the gap of 1.2 eV is HSE06's by our DFT code. These values leave out spin–orbit coupling, which narrows the ground state's gap by 0.10 eV.", "As the Fermi level rises through the gap, the defect's charge seems to go from +1 to −1. (+1/−1) isn't settled: at a charge of 0, not every starting structure settled in the search for a distortion that traps its electron. Whatever that state's energy, the charges +1 and −1 cross 0.77 eV above the valence-band top and 0.42 eV below the conduction-band bottom, so the donor level is at least that deep. The charge of −1 may not be stable at all, since the state at a charge of 0 may lie lower.", "Counting from the valence-band top, the study from r²SCAN's energies, in the same gap, has (+1/−1) unsettled at 0.83 eV.", "At a charge of +1, it has 2 Bi at 2.33 to 2.54 Å and 2 Sr at 2.47 to 2.59 Å, where O had 2 Bi at 2.13 to 2.33 Å and 2 Sr at 2.50 to 2.60 Å. At a charge of −1, it has 2 Sr at 2.38 to 2.50 Å and 2 Bi at 2.48 to 2.55 Å, where O had 2 Bi at 2.13 to 2.33 Å and 2 Sr at 2.50 to 2.60 Å, and lies 0.5 Å off the site.", "Not every starting structure settled in the search for a distortion that traps an electron at a charge of +1, so a lower state at a charge of 0 may have been missed.", "The remaining notes are on the crystal's structure and ground state.", "Learned potentials relaxed some other structures of this formula and put them higher, and DFT didn't calculate them, so one may still be lower.", "At its size, the gap in r²SCAN is typically 20 to 40% too narrow, by our tests, and can be under half the real one."]}, "run_times": {"this_property": ["Our DFT code, r²SCAN single point (20 atoms, 126 k-points): 7 s on 16 vCPUs (AMD EPYC).", "Our DFT code, HSE06 single point with band energies (20 atoms, 60 k-points, bands at 6 k-points): 3.0 min on 16 vCPUs (AMD EPYC).", "Our DFT code, r²SCAN single point with band energies (20 atoms, 75 k-points, bands at 4 k-points): 14 s on 4 vCPUs (AMD EPYC).", "Our DFT code, r²SCAN DFPT Γ-point phonons, permittivity and Born charges with their ground state (20 atoms, 72 k-points, further k-points of its own for the field's response): 92 s on 16 vCPUs (AMD EPYC).", "pydefect, finite-size charge corrections, 12 runs: 1 to 3 s each on 4 vCPUs (AMD EPYC), summing to 30 s.", "Its runs, timed or not, include those on the perfect crystal, and the semilocal search for the defect's structures."]}}